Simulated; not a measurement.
{"formula": "Ba2ZnWO6", "space_group": "Fm-3m", "property": "relaxed structure and ground state", "method": {"name": "vdW-DF3-opt2", "program": "VASP 6.6.1", "in_general": "The crystal is relaxed with density functional theory in VASP, a plane-wave PAW code, using vdW-DF3-opt2, a nonlocal van der Waals functional, with spin. DFT starts from a learned potential's guess (PET-MAD or PET-OMat) where that lies near the starting structure, and from the starting structure too where the guess goes far. A few collinear magnetic orders are tried wherever a moment survives, and the relaxation keeps the starting symmetry unless such an order lowers it. All this is at 0 K, for perfectly ordered crystals, without zero-point energy, spin–orbit coupling or a Hubbard U. VASP gives the energies, forces and stresses, and our own optimiser moves the atoms and the cell, with the stress corrected for the finite cutoff."}, "structure": {"cell": {"a": 8.124}, "sites": [["Ba", "8c", 0.25, 0.25, 0.25], ["Zn", "4a", 0, 0, 0], ["W", "4b", 0.5, 0.5, 0.5], ["O", "24e", 0.2619, 0, 0]], "relaxed_in": "vdW-DF3-opt2", "starting_structure": "a calculated one from the Materials Project", "before_relaxation": {"space_group": "Fm-3m", "cell": {"a": 8.261}, "sites": [["Ba", "8c", 0.25, 0.25, 0.25], ["Zn", "4a", 0, 0, 0], ["W", "4b", 0.5, 0.5, 0.5], ["O", "24e", 0.2623, 0, 0]]}}, "values": {"volume_Å3_per_atom": 13.4, "density_g_per_cm3": 7.68, "formation_energy_eV_per_atom": -2.687, "band_gap_eV": 3.0, "least_direct_gap_eV": 3.12, "magnetic_order": "none"}, "notes_on_the_results": {"notes": ["Relaxed Ba₂ZnWO₆: space group Fm-3m, 10 atoms in the primitive cell, 13.40 Å³ per atom, 7.68 g/cm³", "Neighbours: Ba has 12 O at 2.87 Å [BaO₁₂ cuboctahedron]. Zn has 6 O at 2.13 Å [ZnO₆ octahedron]. W has 6 O at 1.93 Å [WO₆ octahedron]. O has 1 W at 1.93 Å, 1 Zn at 2.13 Å (W–O–Zn 180°) and 4 Ba at 2.87 Å. The shortest Ba–Zn distance is 3.52 Å and Ba–W 3.52 Å.", "Formation energy: −2.687 eV per atom, from bcc Ba (space group Im-3m), hcp Zn (space group P6_3/mmc), bcc W (space group Im-3m) and O₂ molecules.", "Magnetism: no moments survive from a start with parallel spins.", "Band gap (vdW-DF3-opt2): 3.00 eV, indirect, from a point near k = (0.44, 0.44, 0.05) to X. The least direct gap is 3.12 eV, at X. Here k is in the reciprocal axes of the conventional cell."]}, "run_times": {"this_calculation": ["VASP, vdW-DF3-opt2 single point, 2 runs (10 atoms): 43 s (6×6×6 k-mesh) and 61 s (4×4×4 k-mesh, spin-polarised, light settings) on 16 vCPUs (Intel Xeon).", "The learned potential PET-OMat, finite-difference Hessian to precondition DFT's relaxation (10 atoms): 9 s on 4 vCPUs (AMD EPYC).", "VASP, vdW-DF3-opt2 relaxation (10 atoms, 4×4×4 k-mesh, 3 steps): 67 s on 16 vCPUs (AMD EPYC).", "VASP, vdW-DF3-opt2 single point with band energies (10 atoms, 4×4×4 k-mesh, bands at 71 k-points): 1.9 min on 16 vCPUs (Intel Xeon).", "Together these used 77 vCPU-minutes."]}}